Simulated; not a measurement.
{"formula": "Na4LiPu3O12", "space_group": "Im-3m", "property": "magnetic ground state among collinear orders", "method": {"name": "r²SCAN", "program": "dft", "known_error": "On compounds of Ce, Yb and the actinides in our tests, it told rightly whether a magnet has a net moment or is an antiferromagnet in 29 of 41, and gave moments to 30 of 43 that have no magnetic order."}, "notes": ["The moments are spins alone, and a site's is that within a sphere whose radius is about 0.4 of its atom's shortest bond.", "A label such as O1 counts that element's sites, in the structure's order.", "The values with spin–orbit coupling rest on a further run, with no atom moved and the spins started along c. All the others leave it out. A small change in an actinide's spin doesn't show that the coupling matters little.", "A partly filled 5f shell has several states in r²SCAN, and a calculation can end in one that is up to 0.1 eV per atom above the lowest, with another gap and another ranking of the magnetic orders.", "The moments on plutonium are the spins alone, without the orbital moment, which opposes the spin and is usually as large or larger. The real moments on plutonium, and their order, may be quite different, or they may vanish.", "r²SCAN puts the filled 5f levels of plutonium too high and the empty ones too low, so the real gap may be much wider than r²SCAN's, as it was by 1.5 to 2 eV in our tests of three dioxides.", "The ground state's two gaps alone don't show whether spin–orbit coupling has inverted the bands.", "With spin–orbit coupling a gap in r²SCAN is usually too narrow, unless the bands are inverted, so it needn't be nearer the real one than the gap without."], "caution": "Some of these results are doubtful; see the notes after them.", "structure": {"cell": {"a": 8.325}, "sites": [["Na", "8c", 0.25, 0.25, 0.25], ["Li", "2a", 0, 0, 0], ["Pu", "6b", 0, 0.5, 0.5], ["O", "12d", 0.25, 0, 0.5], ["O", "12e", 0.2747, 0, 0]], "relaxed_in": "r²SCAN", "starting_structure": "a calculated one from the Alexandria database"}, "values": {"magnetic_order": "ferrimagnetic", "kind_of_order_is_decided_in_this_method": true, "net_moment_μB_per_formula_unit": 3.0, "magnetisation_T": 0.12, "site_moments_μB": {"Pu": [1.85, -0.99], "O1": [0.01, -0.09], "O2": [0.04, -0.1]}, "with_spin_orbit": {"sizes_of_spin_moments_μB": {"Pu": {"from": 0.93, "to": 1.7}}, "net_spin_moment_μB_per_formula_unit": 2.8}, "without_it_on_the_same_k_points": {"sizes_of_spin_moments_μB": {"Pu": {"from": 0.99, "to": 1.85}}, "net_spin_moment_μB_per_formula_unit": 3.0}, "list_of_orders_from_another_structure_or_filling": [{"order": "parallel spins", "energy_meV_per_magnetic_atom": 0}, {"order": "spins opposed in 1/6 of the Pu–Pu pairs at 4.16 Å and 1/3 at 5.88 Å", "energy_meV_per_magnetic_atom": 13.9}, {"order": "spins opposed in 1/3 of the Pu–Pu pairs at 4.16 Å and half at 5.88 Å", "energy_meV_per_magnetic_atom": 21}, {"order": "spins opposed in 1/3 of the Pu–Pu pairs at 4.16 Å and 2/3 at 5.88 Å", "energy_meV_per_magnetic_atom": 25}, {"order": "spins opposed in all of the Pu–Pu pairs at 4.16 Å and none at 5.88 Å", "energy_meV_per_magnetic_atom": 34}, {"order": "the ground state's order (spins opposed in 2/3 of the Pu–Pu pairs at 4.16 Å and 2/3 at 5.88 Å)", "energy_meV_per_magnetic_atom": 37}]}, "ground_state": {"method": "r²SCAN", "program": "dft", "energy_above_hull_meV_per_atom": 106}, "notes_on_the_results": {"notes": ["By their coarse meshes of k-points, the list's energies can be several meV off.", "The runs in the list of orders had another structure, spin state or filling of the orbitals than the ground state, so their energies don't measure the coupling of its spins.", "Spins are opposed in 2/3 of the Pu–Pu pairs at 4.16 Å and in 2/3 at 5.89 Å. The pairs that O bridges at over 140° are Pu–O–Pu at 4.16 Å (180°), 2/3 opposed.", "This is the lowest state found from 15 collinear starts. The list's distances and energies, per Pu, are from rougher runs with fewer k-points, on the structure to which parallel spins first relaxed. With the two compared states relaxed and with the full k-points, this state lies 8.6 meV per Pu below parallel spins. The list leaves out the state without moments, which lies at +512.", "Parallel spins gain 36 meV per Pu on leaving the crystal's symmetry, under which the electrons share a degenerate level's orbitals equally. That comes from filling some of those orbitals rather than others, together with the distortion, and mostly from the filling if the atoms hardly move. The comparison of the orders allows for it.", "Spin–orbit coupling, which the search of orders leaves out, splits an f shell's levels by itself, so the real crystal may gain nothing by distorting.", "In its magnetic order, a distortion shifts atoms by up to 0.06 Å, which is averaged out in the structure that is given. Before that averaging, 2/3 of Pu has 6 O (2 at 1.87, 2 at 2.08 and 2 at 2.14 Å) and 1/3 has 6 O (2 at 1.88 and 4 at 2.03 Å)."]}}